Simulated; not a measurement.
{"formula": "Rb3Mg2CdCl9", "space_group": "P-3m1", "property": "spin–orbit splittings at the band edges", "method": {"name": "r²SCAN with spin–orbit coupling", "program": "dft", "known_error": "In our tests on 11 semiconductors with no atom heavier than tellurium, r²SCAN's split-off energies were typically 5% under the measured ones (in Carrier and Wei, arXiv:cond-mat/0403409), while its gaps are usually too narrow, and its spin splittings have had only one test against measurement (Sakano et al., arXiv:1205.3005)."}, "notes": ["The bands, and so the gap, were made self-consistent with spin–orbit coupling, with no atom moved.", "The crystal has an inversion, which with time reversal keeps every level twofold, so no band's spins are split.", "The remaining notes are on the crystal's structure and ground state.", "The gap of a halide in r²SCAN+rVV10 is typically 25 to 35% too narrow, by our tests."], "values": {"r²SCAN_gap_without_the_coupling_eV": 4.09, "r²SCAN_gap_with_the_coupling_eV": 4.07, "valence_top_at": "A", "conduction_bottom_at": "Γ", "valence_spin_splitting_meV": 0, "valence_spin_splitting_coefficient_α_eV_Å": 0, "conduction_spin_splitting_meV": 0, "conduction_spin_splitting_coefficient_α_eV_Å": 0}, "structure": {"cell": {"a": 7.125, "c": 8.733}, "sites": [["Rb", "1a", 0, 0, 0], ["Rb", "2d", "1/3", "2/3", 0.335], ["Mg", "2d", "1/3", "2/3", 0.84], ["Cd", "1b", 0, 0, 0.5], ["Cl", "3e", 0.5, 0, 0], ["Cl", "6i", 0.1706, 0.8294, 0.6728]], "relaxed_in": "r²SCAN+rVV10", "starting_structure": "a calculated one from the Alexandria database"}, "ground_state": {"method": "r²SCAN+rVV10", "program": "dft", "energy_above_hull_meV_per_atom": 10, "magnetic_order": "none"}, "notes_on_the_results": {"notes": ["Without the coupling, the valence edge at A has three levels within 1.0 meV. With it, the second pair of levels there lies 1.0 meV lower than the first, and the third 68 meV lower. The closest fit to one threefold level has a split-off energy of 68 meV. That doesn't count as a value, since without the coupling another level lies only 271 meV beyond them, and may be among those pairs.", "Without the coupling, the conduction edge isn't a threefold level that lies clear of the other bands, so it gets no split-off energy."]}, "run_times": {"this_property": ["r²SCAN single point, 2 runs (15 atoms): 10 s (36 k-points) and 19 s (135 k-points) on 4 vCPUs (Intel Xeon).", "r²SCAN single point with band energies, 2 runs (15 atoms, 36 k-points): 7 s (bands at 6 k-points) and 10 s (bands at 25 k-points) on 4 vCPUs (Intel Xeon).", "r²SCAN+SOC single point with band energies (15 atoms, 36 k-points, with a search for the band edges over many further k-points): 10 s on 16 vCPUs (Intel Xeon).", "Together these used 5.7 vCPU-minutes."]}}